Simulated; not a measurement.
{"formula": "Fr5H3I2", "space_group": "C2/m", "property": "electric field gradients and quadrupole couplings", "method": {"name": "r²SCAN+rVV10", "program": "dft", "known_error": "In our tests on 74 crystals, 83 quadrupole couplings of various elements lay typically 10% from the measured ones, and within 25% four times in five, though small ones can be far off."}, "notes": ["The gradients are for atoms at rest. Vzz is the tensor's principal value of largest size. A coupling is the size of eQVzz/h, for the isotope's tabulated quadrupole moment Q (Stone, IAEA, INDC(NDS)-0833, 2021). A site's number counts its element's sites in the structure's order.", "Spin–orbit coupling is left out, which can move the gradients at and beside I. In our tests it moved some heavy elements' by next to nothing, and Bi's in Bi₂Se₃ by over half.", "We haven't compared a gradient at Fr1, Fr2 and Fr3 with measurement, so the known error doesn't cover it.", "Our tests had no ²H.", "The remaining notes are on the crystal's structure and ground state.", "Nearly all the compounds of Fr from which the hull is built are copies of like elements' compounds, so a missing competing phase is likelier than usual.", "The gap in r²SCAN+rVV10 is typically 20 to 30% too narrow, by our tests."], "caution": "Some of these results are doubtful; see the notes after them.", "values": {"sites": {"Fr1": {"Vzz_1e21_V_per_m2": -15.6, "asymmetry": 0.26}, "Fr2": {"Vzz_1e21_V_per_m2": 7.22, "asymmetry": 0.24}, "Fr3": {"Vzz_1e21_V_per_m2": -8.37, "asymmetry": 0.14}, "H1": {"Vzz_1e21_V_per_m2": 0.025, "asymmetry": 0.93, "isotope": "2H", "quadrupole_coupling_size_MHz": 0.0017, "highest_NQR_line_MHz": 0.0017}, "H2": {"Vzz_1e21_V_per_m2": 0.01, "asymmetry": 0.39, "isotope": "2H", "quadrupole_coupling_size_MHz": 0.0007, "highest_NQR_line_MHz": 0.0006}, "I": {"Vzz_1e21_V_per_m2": 1.61, "asymmetry": 0.31, "Vzz_axis": "along a", "isotope": "127I", "quadrupole_coupling_size_MHz": 26.8, "highest_NQR_line_MHz": 7.91}}}, "structure": {"cell": {"a": 17.253, "b": 5.032, "c": 12.265, "beta": 124.65}, "sites": [["Fr", "2a", 0, 0, 0], ["Fr", "4i", 0.0725, 0, 0.4073], ["Fr", "4i", 0.3105, 0, 0.1801], ["H", "2d", 0, 0.5, 0.5], ["H", "4i", 0.1173, 0, 0.8792], ["I", "4i", 0.3256, 0, 0.7288]], "relaxed_in": "r²SCAN+rVV10", "starting_structure": "a guess, made by putting other elements into another crystal's structure, with its cell estimated from like compounds, by learned potentials and a fit to DFT's volumes"}, "ground_state": {"method": "r²SCAN+rVV10", "program": "dft", "energy_above_hull_meV_per_atom": 37, "magnetic_order": "none"}, "notes_on_the_results": {"notes": ["By Löwdin's projections, I's p orbital along the axis of Vzz holds 1.91 electrons, and the two across it 1.91 each on average. These counts move charge from anions to cations, so they compare only between sites with like neighbours, and to about 0.03 electron. In our tests an imbalance of under 0.2 electron followed the gradient poorly.", "Where the asymmetry is near 1, Vzz's sign and axis say little."]}, "run_times": {"this_property": ["r²SCAN+rVV10 single point with electric field gradients (10 atoms, 108 k-points): 8 s on 16 vCPUs (AMD EPYC).", "r²SCAN+rVV10 single point (10 atoms, 108 k-points): 25 s on 16 vCPUs (Intel Xeon).", "Together these used 8.8 vCPU-minutes."]}}